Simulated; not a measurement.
{"formula": "LiNO2·H2O", "space_group": "P2_1/c", "property": "relaxed structure and formation energy", "method": {"name": "r²SCAN+rVV10", "program": "dft", "known_error": "On layered crystals in our tests, it missed measured formation enthalpies by 0.08 eV per atom and volumes by 1.9% on average. Its competing phases and elements may have used any of our builds. Put on one zero, their energies agreed within 0.13 meV per atom in nine of ten, but about one magnetic run in fifty ended in another state."}, "notes": ["The hull is built from a list of measured and predicted phases of these elements, in the same method. Most of those were relaxed by a learned potential and then loosely by DFT, which in a few left the potential's cell as it was.", "The formation energy leaves out zero-point energy, which matters with so much hydrogen.", "A label such as H1 counts that element's sites, in the structure's order.", "The formation energy is relative to bcc Li, N₂ molecules, H₂ molecules and O₂ molecules.", "Our list of phases has no other structure of this formula, so none was compared.", "The gap in r²SCAN+rVV10 is typically 20 to 30% too narrow, by our tests."], "structure": {"cell": {"a": 3.236, "b": 14.029, "c": 6.398, "beta": 109.63}, "sites": [["Li", "4e", 0.1178, 0.1652, 0.3577], ["N", "4e", 0.2474, 0.1395, 0.7703], ["H", "4e", 0.429, 0.5369, 0.2412], ["H", "4e", 0.5808, 0.6146, 0.434], ["O", "4e", 0.1035, 0.2174, 0.6776], ["O", "4e", 0.3148, 0.0782, 0.6438], ["O", "4e", 0.4654, 0.6058, 0.2717]], "relaxed_in": "r²SCAN+rVV10", "before_relaxation": {"source": "a measured one from the Crystallography Open Database", "space_group": "P2_1/c", "cell": {"a": 3.339, "b": 14.298, "c": 6.396, "beta": 105.1}, "sites": [["Li", "4e", 0.1397, 0.1673, 0.3702], ["N", "4e", 0.2656, 0.1398, 0.7813], ["H", "4e", 0.4046, 0.5526, 0.2394], ["H", "4e", 0.4961, 0.6152, 0.3851], ["O", "4e", 0.1438, 0.217, 0.6928], ["O", "4e", 0.2994, 0.0776, 0.6509], ["O", "4e", 0.4177, 0.6089, 0.2589]]}}, "values": {"formation_energy_eV_per_atom": -1.049, "energy_above_hull_meV_per_atom": 78, "cohesive_energy_eV_per_atom": 3.85, "band_gap_eV": 3.22, "gap_is_direct": false, "least_direct_gap_eV": 3.25, "density_g_per_cm3": 1.72, "volume_Å3_per_atom": 9.77, "magnetic_order": "none", "dimensions_of_bonding": 2, "is_polar": false, "nearest_neighbours_Å": {"H–O": 0.99, "N–O": 1.25, "Li–O": 1.97}, "neighbours": {"Li": "5 O at 1.97 to 2.19 Å", "N": "2 O at 1.25 and 1.26 Å (114° apart)", "H1": "1 O at 0.99 Å, facing 1 O at 1.73 Å (O–H···O 171°)", "H2": "1 O at 0.99 Å, facing 1 N at 1.82 Å (O–H···N 174°)", "O1": "1 N at 1.26 Å and 2 Li at 2.00 and 2.19 Å", "O2": "1 N at 1.25 Å and 1 Li at 2.11 Å", "O3": "2 H at 0.99 Å (108° apart) and 2 Li at 1.97 and 1.99 Å (Li–O–Li 110°)"}, "shortest_distances_of_other_pairs_Å": {"Li–Li": 3.24}, "lowest_mixture_of_other_formulas": [{"formula": "LiNO3", "space_group": "R-3c", "share_of_atoms": 0.429, "formation_energy_eV_per_atom": -1.086, "structure_is_from": "the Materials Project"}, {"formula": "LiOH·H2O", "space_group": "C2/m", "share_of_atoms": 0.343, "formation_energy_eV_per_atom": -1.388, "structure_is_from": "the Materials Project"}, {"formula": "H2O", "space_group": "R-3", "share_of_atoms": 0.171, "formation_energy_eV_per_atom": -1.067, "structure_is_from": "the Materials Project"}, {"formula": "N2", "space_group": "P4_2/mnm", "share_of_atoms": 0.057, "formation_energy_eV_per_atom": -0.047, "structure_is_from": "the Materials Project"}], "energy_above_that_mixture_meV_per_atom": 78}, "measured": ["Measured at 295 K: a = 3.339 Å, b = 14.298 Å, c = 6.396 Å and β = 105.10° (Acta Crystallographica C 39, 930, 1983; COD 2020144). The relaxed volume is 7.2% smaller. In the measured cell, the relaxed fractional coordinates put every atom but H within 0.17 Å of its measured place, and every H within 0.37 Å. A measured place of H is often rough, above all where it was found with X-rays, which hardly see H and put it too near the atom that it is bonded to.", "Measured on LiNO2(H2O) (phase not stated): density 1.615 g/cm³ (273 K).", "Measured: formation enthalpy -676.1 kJ/mol for LiH2NO3 (298.15 K, National Bureau of Standards evaluation of thermochemical measurements).", "Measured: formation enthalpy -676.1 kJ/mol for LiH2NO3, or -1.001 eV/atom (298.15 K, National Bureau of Standards evaluation of thermochemical measurements).", "Measured: volume 10.53 Å³/atom (diffraction)."], "notes_on_the_results": {"notes": ["DFT reaches this structure both by itself and after a learned potential has taken the relaxation's first steps. No distortion of lower symmetry was looked for, except any that an order of spins or orbitals brings, so the crystal may be unstable against one.", "Its volume ends 7% smaller than in the measured structure from which it began. The calculation leaves out thermal and zero-point expansion.", "Through its 5 O, Li shares corners with 4 Li (Li–O–Li 110 to 144°). That count leaves out N.", "The strongest bonds, judged by their lengths, form layers, and the shortest contact between those is H–O at 1.73 Å. Between atoms other than H it is O–O at 2.70 Å.", "No moments survive from a start with parallel spins.", "The band gap is indirect, from a point near k = (0.36, 0.07, −0.68) to the zone-boundary point k = (0.5, 0, 0). The least direct gap lies at a point near k = (0.47, 0, 0.13). Here k is in the reciprocal axes of the conventional cell."]}, "run_times": {"relaxation_and_ground_state": ["r²SCAN+rVV10 single point, 2 runs (28 atoms, 36 k-points, spin-polarised): 9 to 10 s each on 16 vCPUs (AMD EPYC).", "r²SCAN+rVV10 relaxation, 4 runs (28 atoms): from 13 s (140 k-points, 2 steps) to 19 s (36 k-points, 11 steps) on 16 vCPUs (AMD EPYC), summing to 63 s.", "r²SCAN+rVV10 single point with band energies, 3 runs (28 atoms, 36 k-points): from 6 s (bands at 15 k-points) to 11 s (bands at 95 k-points) on 16 vCPUs (AMD EPYC), summing to 25 s.", "Together these used 29 vCPU-minutes."]}}